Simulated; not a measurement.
{"material": "amorphous SiO₂/largely crystalline HfO₂ with an oxide layer of 50% La and 50% Mg", "family": "dipole layers between amorphous silica and largely crystalline hafnia", "design": {"dopant": "La", "codopant": "Mg", "share": 50}, "added_cations_1e14_per_cm2": {"La": 3.63, "Mg": 3.63}, "method": "Learned potentials made this structure. NEP89 quenched the two films, and PET-MAD relaxed them, and then, with every mass set to 25 u, melted the middle of the stack at 5000 K, held it at 3200 K for 4.5 ps, cooled it to 1400 K in 9 ps and then to 100 K, and relaxed it. r²SCAN at 500 eV (PAW, Γ point, dipole correction) then relaxed it for up to 12 steps, towards 0.12 eV/Å. Atoms tagged 0 stayed where the potentials put them, and those tagged 2 moved as one body. The undoped stacks' and crystalline oxides' values were calculated beforehand in the DFT code, with the same PAW files. A threshold shift is the vacuum step of a blank, which is the same stack with a layer of HfO₂, less this stack's.", "check_against_measurements": "This method missed its check: for six elements, differences between mean shifts were 0.32 V off, where 0.25 was allowed and predicting no change gives 0.44. That supports a large change's direction, and not its size. The other quantities are unchecked.", "limits": "There is no silicon channel, gate metal or fixed charge, and the layer was put at the interface by hand. The potentials have no explicit long-range electrostatics. PET-MAD's energies favour large dipoles more than r²SCAN's do, so it probably exaggerates differences between layers. The slab's free faces can set its gap. The melt's height is fixed by an assumed volume for each oxide, which the added thickness mostly repeats.", "note": "This is one small glass. Its step scatters from glass to glass by 0.6 to 1.2 V, depending on the layer, so only the mean of many is a prediction. A state's shares are as the DFT code divides it among the atoms, and another division would give other shares.", "zero_of_the_shifts": "The blank only adds HfO₂ to HfO₂, which should shift nothing, yet its vacuum step lies 0.26 ± 0.05 V from that of the stack with no layer, for an unknown cause. So the zero of these shifts is unsure by about that much, and those from the blank were mostly more negative than the measured ones.", "threshold_shift_of_all_cells_V": {"mean": -0.512, "standard_error": 0.077, "cells": 128, "mean_from_the_stack_with_no_layer": -0.247}, "r2SCAN": {"vacuum_step_hafnia_less_silica_eV": -2.381, "slab_gap_eV": 3.452, "highest_filled_state_shares": {"O": 0.94, "Si": 0.05, "Hf": 0.0, "La": 0.0, "Mg": 0.01}, "lowest_empty_state_shares": {"O": 0.4, "Si": 0.0, "Hf": 0.6, "La": 0.0, "Mg": 0.0}, "threshold_shift_V": 1.091, "largest_force_left_eV_per_angstrom": 0.114, "dopants": {"La": {"effective_coordination_number": 5.65, "oxygen_bond_angstrom": 2.463, "share_of_its_oxygens_on_Si": 0.54, "share_of_its_oxygens_on_Hf": 0.54}, "Mg": {"effective_coordination_number": 4.57, "oxygen_bond_angstrom": 2.01, "share_of_its_oxygens_on_Si": 0.8, "share_of_its_oxygens_on_Hf": 0.2}}, "Si_O_Si_bridges": 38, "oxygens_on_one_Si": 20, "O_O_bonds": 0}, "structure_from_the_learned_potentials": {"cell_angstrom": [10.5, 10.5, 29.0], "elements": "O O O Si O Si Si Si Si O O O Si O O Si O O Si O Si O O Si O Si O Si O Si O O O O O Si O O Si O Si O O O O O O Si O O O O O O O Si O Si Si Si Si O Si O O O O O Si O O O O Hf O Hf Hf O O O O O O O O O Hf Hf O O O Hf O Hf O O O O Hf O Hf O O O Hf O Hf Hf O O O O Hf Hf Hf O Hf Hf O Hf O O O Hf Hf Hf O O O Hf O Hf O O O O O O O O Hf O O O La La Mg O O Mg Mg O O O La O O O O O Mg La", "tags": "101001111001011111000011000010001111110101010010000100011110101101010100221221221222211121211122222122112111212212211112111122121221112121111222111111111111111111", "positions_angstrom": [[1.087, 8.04, 10.207], [8.64, 5.703, 7.686], [2.462, 9.841, 9.109], [5.654, 4.928, 6.876], [6.681, 10.021, 8.986], [6.0, 0.991, 9.302], [7.665, 6.304, 19.103], [8.299, 7.031, 11.28], [1.383, 4.719, 9.396], [6.353, 4.644, 8.323], [8.553, 8.902, 7.568], [1.767, 2.784, 12.308], [1.719, 0.686, 8.667], [10.111, 10.079, 12.843], [9.885, 1.924, 11.608], [8.797, 9.894, 11.908], [4.548, 0.719, 10.044], [7.931, 3.392, 12.591], [2.967, 1.622, 6.098], [2.766, 3.223, 5.787], [8.082, 9.222, 9.065], [2.188, 3.916, 8.156], [7.927, 7.705, 9.823], [0.954, 6.813, 11.284], [8.873, 7.211, 5.539], [7.969, 4.474, 8.533], [9.904, 9.843, 5.527], [2.728, 4.519, 6.741], [0.41, 3.602, 10.004], [0.227, 0.651, 6.068], [0.451, 7.987, 6.909], [4.494, 1.259, 5.605], [4.604, 1.286, 12.682], [8.965, 9.989, 10.257], [8.347, 4.574, 10.034], [2.512, 8.321, 9.489], [1.489, 1.357, 10.084], [5.503, 4.018, 12.936], [8.563, 2.838, 6.145], [1.843, 5.493, 10.806], [8.208, 5.837, 6.115], [6.818, 1.866, 10.372], [2.876, 1.287, 7.692], [7.68, 0.351, 12.636], [8.455, 3.114, 7.759], [5.592, 3.574, 6.011], [7.259, 7.954, 15.653], [9.53, 8.482, 6.355], [0.432, 0.506, 7.684], [6.58, 5.996, 6.068], [1.726, 0.815, 5.406], [8.18, 8.385, 12.276], [4.114, 5.325, 7.002], [0.811, 6.047, 8.695], [7.326, 1.817, 5.73], [5.957, 1.993, 15.971], [7.433, 5.039, 14.508], [3.908, 8.341, 11.968], [6.985, 4.686, 12.982], [1.43, 6.865, 7.443], [4.314, 0.221, 11.548], [1.761, 5.754, 6.292], [0.811, 2.428, 11.084], [4.435, 1.569, 15.574], [8.563, 4.352, 5.46], [7.256, 6.028, 12.05], [5.712, 1.647, 7.844], [3.679, 7.752, 10.485], [5.797, 2.002, 6.273], [6.924, 1.819, 14.7], [2.737, 7.598, 8.073], [9.898, 2.016, 5.764], [8.268, 3.136, 21.781], [9.742, 10.135, 23.165], [2.51, 5.117, 14.893], [9.744, 3.135, 23.165], [1.905, 8.385, 22.062], [6.54, 7.395, 19.525], [0.538, 4.883, 23.533], [3.018, 6.635, 21.778], [10.269, 3.417, 15.657], [5.739, 6.637, 21.584], [8.597, 1.386, 23.594], [3.346, 4.885, 23.592], [8.266, 6.638, 21.782], [1.835, 3.388, 17.564], [2.885, 3.18, 19.236], [1.002, 10.224, 19.352], [0.537, 8.386, 23.536], [4.299, 7.386, 18.233], [5.738, 10.135, 21.584], [3.141, 10.458, 15.972], [7.542, 4.84, 19.915], [4.381, 6.332, 19.796], [0.491, 3.134, 21.577], [5.786, 1.385, 23.541], [3.02, 3.135, 21.777], [8.597, 8.387, 23.594], [4.492, 3.134, 23.168], [4.396, 2.058, 18.742], [7.155, 1.386, 22.069], [3.344, 1.386, 23.591], [9.431, 5.734, 16.609], [7.024, 6.016, 17.583], [7.157, 4.886, 22.068], [9.906, 9.592, 18.451], [0.604, 6.48, 19.4], [6.045, 8.103, 17.33], [0.489, 10.134, 21.578], [7.474, 1.685, 19.808], [0.489, 6.636, 21.579], [8.598, 4.888, 23.593], [0.908, 5.245, 16.1], [7.153, 8.386, 22.071], [1.907, 4.883, 22.062], [0.578, 6.957, 15.129], [7.889, 4.611, 16.351], [8.374, 0.55, 18.059], [2.421, 5.193, 19.949], [4.489, 10.135, 23.168], [1.638, 8.357, 19.923], [9.142, 6.958, 19.019], [6.536, 1.259, 17.316], [0.639, 1.912, 16.754], [1.906, 1.386, 22.061], [9.742, 6.636, 23.165], [2.314, 9.187, 14.78], [5.786, 4.884, 23.538], [1.975, 1.497, 19.99], [4.49, 6.634, 23.168], [5.741, 3.134, 21.583], [6.123, 2.945, 18.714], [4.811, 4.526, 19.216], [1.793, 1.431, 15.22], [3.344, 8.385, 23.59], [1.883, 0.172, 17.555], [0.537, 1.386, 23.533], [8.244, 3.267, 17.92], [10.398, 4.628, 19.428], [5.963, 3.533, 16.624], [9.216, 3.187, 19.724], [3.017, 10.135, 21.778], [8.266, 10.136, 21.781], [5.785, 8.385, 23.543], [9.302, 1.811, 13.912], [9.578, 8.024, 16.478], [2.465, 7.11, 14.351], [4.891, 9.303, 16.136], [9.856, 6.539, 11.445], [1.356, 9.382, 13.079], [8.447, 2.866, 10.755], [7.404, 9.347, 17.938], [4.261, 7.622, 13.345], [10.145, 1.608, 18.842], [3.371, 3.22, 13.852], [1.316, 6.494, 17.621], [5.261, 9.351, 11.774], [2.964, 9.799, 11.948], [1.681, 7.466, 12.573], [9.409, 0.79, 16.315], [6.39, 2.068, 12.531], [6.28, 9.073, 13.996]]}, "structure_after_r2SCAN": {"cell_angstrom": [10.5, 10.5, 29.0], "elements": "O O O Si O Si Si Si Si O O O Si O O Si O O Si O Si O O Si O Si O Si O Si O O O O O Si O O Si O Si O O O O O O Si O O O O O O O Si O Si Si Si Si O Si O O O O O Si O O O O Hf O Hf Hf O O O O O O O O O Hf Hf O O O Hf O Hf O O O O Hf O Hf O O O Hf O Hf Hf O O O O Hf Hf Hf O Hf Hf O Hf O O O Hf Hf Hf O O O Hf O Hf O O O O O O O O Hf O O O La La Mg O O Mg Mg O O O La O O O O O Mg La", "tags": "101001111001011111000011000010001111110101010010000100011110101101010100221221221222211121211122222122112111212212211112111122121221112121111222111111111111111111", "positions_angstrom": [[1.15, 8.041, 10.221], [8.64, 5.703, 7.686], [2.474, 9.852, 9.11], [5.654, 4.928, 6.876], [6.681, 10.021, 8.986], [6.034, 1.007, 9.291], [7.933, 6.457, 18.972], [8.405, 7.045, 11.252], [1.398, 4.723, 9.387], [6.353, 4.644, 8.323], [8.553, 8.902, 7.568], [1.732, 2.782, 12.352], [1.719, 0.686, 8.667], [10.253, 10.093, 12.821], [9.926, 1.838, 11.517], [8.936, 9.936, 11.875], [4.579, 0.795, 10.041], [8.093, 3.429, 12.517], [2.967, 1.622, 6.098], [2.766, 3.223, 5.787], [8.082, 9.222, 9.065], [2.188, 3.916, 8.156], [7.968, 7.712, 9.818], [1.046, 6.802, 11.281], [8.873, 7.211, 5.539], [7.969, 4.474, 8.533], [9.904, 9.843, 5.527], [2.728, 4.519, 6.741], [0.419, 3.624, 10.032], [0.227, 0.651, 6.068], [0.451, 7.987, 6.909], [4.494, 1.259, 5.605], [4.769, 1.266, 12.705], [9.008, 10.005, 10.221], [8.362, 4.587, 10.026], [2.554, 8.333, 9.474], [1.576, 1.401, 10.072], [5.666, 4.032, 12.911], [8.563, 2.838, 6.145], [1.926, 5.486, 10.773], [8.208, 5.837, 6.115], [6.888, 1.858, 10.356], [2.876, 1.287, 7.692], [7.816, 0.363, 12.645], [8.455, 3.114, 7.759], [5.592, 3.574, 6.011], [7.506, 8.037, 15.563], [9.53, 8.482, 6.355], [0.432, 0.506, 7.684], [6.58, 5.996, 6.068], [1.726, 0.815, 5.406], [8.342, 8.412, 12.238], [4.114, 5.325, 7.002], [0.811, 6.047, 8.695], [7.326, 1.817, 5.73], [6.208, 2.139, 15.942], [7.634, 5.102, 14.431], [4.076, 8.368, 11.868], [7.146, 4.709, 12.93], [1.43, 6.865, 7.443], [4.434, 0.254, 11.532], [1.761, 5.754, 6.292], [0.85, 2.425, 11.071], [4.696, 1.715, 15.533], [8.563, 4.352, 5.46], [7.339, 6.077, 12.025], [5.712, 1.647, 7.844], [3.765, 7.767, 10.416], [5.797, 2.002, 6.273], [7.212, 2.008, 14.696], [2.737, 7.598, 8.073], [9.898, 2.016, 5.764], [8.594, 3.334, 21.676], [10.068, 10.333, 23.061], [2.708, 5.202, 14.82], [10.07, 3.333, 23.061], [2.23, 8.583, 21.958], [6.797, 7.546, 19.391], [0.864, 5.081, 23.429], [3.344, 6.833, 21.673], [10.498, 3.535, 15.604], [6.064, 6.835, 21.479], [8.922, 1.584, 23.49], [3.671, 5.083, 23.487], [8.592, 6.836, 21.677], [2.113, 3.528, 17.48], [3.174, 3.369, 19.143], [1.304, 10.4, 19.252], [0.863, 8.584, 23.432], [4.573, 7.493, 18.08], [6.063, 10.334, 21.48], [3.396, 10.576, 15.856], [7.839, 5.017, 19.823], [4.682, 6.52, 19.674], [0.817, 3.332, 21.473], [6.112, 1.583, 23.436], [3.346, 3.334, 21.673], [8.923, 8.586, 23.49], [4.817, 3.332, 23.063], [4.682, 2.214, 18.71], [7.481, 1.585, 21.965], [3.67, 1.584, 23.486], [9.662, 5.877, 16.508], [7.296, 6.134, 17.478], [7.482, 5.084, 21.963], [10.197, 9.744, 18.408], [0.878, 6.673, 19.298], [6.322, 8.259, 17.202], [0.814, 10.332, 21.474], [7.786, 1.846, 19.75], [0.815, 6.834, 21.474], [8.924, 5.086, 23.489], [1.118, 5.386, 16.029], [7.479, 8.585, 21.966], [2.233, 5.082, 21.958], [0.814, 7.092, 15.053], [8.155, 4.705, 16.257], [8.656, 0.695, 17.976], [2.69, 5.387, 19.851], [4.814, 10.333, 23.064], [1.961, 8.538, 19.828], [9.409, 7.116, 18.916], [6.812, 1.404, 17.28], [0.917, 2.055, 16.67], [2.232, 1.584, 21.957], [10.068, 6.834, 23.061], [2.554, 9.29, 14.695], [6.112, 5.083, 23.434], [2.271, 1.692, 19.894], [4.815, 6.832, 23.064], [6.067, 3.333, 21.479], [6.396, 3.104, 18.677], [5.081, 4.696, 19.144], [2.063, 1.565, 15.144], [3.67, 8.583, 23.485], [2.178, 0.289, 17.461], [0.863, 1.584, 23.429], [8.532, 3.399, 17.847], [10.684, 4.805, 19.311], [6.214, 3.672, 16.611], [9.523, 3.352, 19.616], [3.342, 10.334, 21.674], [8.592, 10.334, 21.677], [6.111, 8.583, 23.438], [9.512, 1.898, 13.845], [9.843, 8.19, 16.389], [2.694, 7.18, 14.281], [5.158, 9.433, 16.01], [9.948, 6.515, 11.432], [1.498, 9.376, 13.025], [8.541, 2.853, 10.662], [7.715, 9.479, 17.796], [4.434, 7.635, 13.234], [10.449, 1.762, 18.739], [3.512, 3.302, 13.754], [1.556, 6.687, 17.517], [5.405, 9.386, 11.653], [3.108, 9.803, 11.911], [1.796, 7.453, 12.551], [9.7, 0.9, 16.24], [6.553, 2.082, 12.51], [6.458, 9.042, 13.866]]}, "run_times": ["melt and quench of 2 cells with the learned potential PET-MAD, 64 runs (162 atoms): 2,331 to 4,431 s each on 4 vCPUs (AMD EPYC, Intel Xeon).", "r²SCAN relaxation, 128 runs (162 atoms): 132 to 919 s each on 16 vCPUs (AMD EPYC, Intel Xeon).", "HSE06 single point, 4 runs (162 atoms): 407 to 680 s each on 16 vCPUs (AMD EPYC, Intel Xeon)."]}